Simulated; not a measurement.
{"formula": "RbLi2OsCl8", "space_group": "P-1", "property": "effective masses", "method": {"name": "r²SCAN+rVV10 without spin–orbit coupling or phonons, as the bare bands' conductivity masses, averaged over each edge's carriers at 300 K", "program": "The DFT code and BoltzTraP2 26.3.1"}, "notes": ["A carrier's mass is the harmonic mean over directions.", "The distance to the next band is the least at one k-point, among the states within 0.1 eV of the edge.", "Spin–orbit coupling on its heavy atoms can change the masses markedly.", "The moments are held in their order, which a real crystal may have lost at 300 K. Another order, even of nearly the same energy, can halve or double a heavy mass.", "Values are capped at 50 mₑ. A heavier mass is only rough, and the interpolation's noise can make it far too light.", "The remaining notes are on the crystal's structure and ground state.", "Without a U, the gap in r²SCAN+rVV10 of a compound with moments on an open d shell can be several times too narrow.", "With spin–orbit coupling a gap in r²SCAN+rVV10 is usually too narrow, so it needn't be nearer the real one than the gap without.", "The magnetic orders were compared without spin–orbit coupling, which is strong on Os, and can change which is lowest.", "r²SCAN+rVV10 can choose the wrong magnetic order, or give one to a crystal that really has none."], "caution": "Some of these results are doubtful; see the notes after them.", "structure": {"cell": {"a": 6.096, "b": 6.386, "c": 7.924, "alpha": 73.44, "beta": 84.17, "gamma": 83.48}, "sites": [["Rb", "1a", 0, 0, 0], ["Li", "2i", 0.467, 0.4775, 0.8327], ["Os", "1g", 0, 0.5, 0.5], ["Cl", "2i", 0.0724, 0.5356, 0.7734], ["Cl", "2i", 0.2123, 0.1732, 0.5507], ["Cl", "2i", 0.302, 0.6915, 0.3688], ["Cl", "2i", 0.4781, 0.2145, 0.0982]], "relaxed_in": "r²SCAN+rVV10", "starting_structure": "a calculated one from the Alexandria database"}, "values": {"electron_mass_mₑ": "over 50", "electron_masses_by_direction_mₑ": {"at 3° from c": 33, "at 9° from the normal to the ac plane": "over 50", "at 11° from a": "over 50"}, "electron_density_of_states_mass_mₑ": 15, "effective_density_of_conduction_states_at_300_K_per_cm3": 1.5e+21, "distance_to_the_next_conduction_band_of_its_spin_eV": 0.1, "hole_mass_mₑ": 8.0, "hole_masses_by_direction_mₑ": {"along b": 2.8, "at 5° from the normal to the ab plane": "over 50", "normal to the bc plane": "over 50"}, "hole_density_of_states_mass_mₑ": 13, "effective_density_of_valence_states_at_300_K_per_cm3": 1.1e+21, "distance_to_the_next_valence_band_of_its_spin_eV": 0.0}, "ground_state": {"method": "r²SCAN+rVV10", "program": "dft", "energy_above_hull_meV_per_atom": 82, "magnetic_order": "antiferromagnetic"}, "notes_on_the_results": {"notes": ["Electrons: 32.6 mₑ at 3° from c, 180 at 9° from the normal to the ac plane and 240 at 11° from a, with a harmonic mean of 74. Their density-of-states mass, with all bands and valleys, is 15.2 mₑ. At the edge's own wavevector, the next band of its spin lies 0.18 eV higher. Among the states within 0.1 eV of the edge, that vertical distance falls to about 0.10 eV.", "Holes: 2.83 mₑ along b, 66 at 5° from the normal to the ab plane and 200 normal to the bc plane, with a harmonic mean of 8.03. Their density-of-states mass, with all bands and valleys, is 12.7 mₑ. At the edge's own wavevector, the next band of its spin lies 0.21 eV lower. Among the states within 0.1 eV of the edge, that vertical distance falls to zero.", "The gap of these bands, 0.88 eV, is well under HSE06's, 1.65, so their edges may be other states than the real ones, or have other shapes.", "The magnetic cell is twice as large as the crystal's primitive cell. That folds the bands, so the next band can be the same one, brought from another wavevector."], "on_the_method": {"known_error": "We have no test on magnets or on bands as narrow as its electrons' and holes', whose masses depend strongly on the functional, and whose real carriers often hop as small polarons."}}, "run_times": {"this_property": ["r²SCAN+rVV10 single point with band energies, 6 runs (24 atoms, 72 k-points, spin-polarised): from 29 s (bands at 1 k-point) to 2.6 min (bands at 320 k-points) on 16 vCPUs (Intel Xeon), summing to 8.6 min.", "BoltzTraP2, band interpolation and Boltzmann transport (24 atoms, 24 bands, 430 irreducible k-points): 11 s on 4 vCPUs (Intel Xeon).", "Together these used 2.3 vCPU-hours."]}}